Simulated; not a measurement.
{"formula": "K2TaF7", "space_group": "P2_1/c", "property": "electric field gradients and quadrupole couplings", "method": {"name": "r²SCAN", "program": "dft", "known_error": "In our tests on 74 crystals, 83 quadrupole couplings of various elements lay typically 10% from the measured ones, and within 25% four times in five, though small ones can be far off."}, "notes": ["The gradients are for atoms at rest. Vzz is the tensor's principal value of largest size. A coupling is the size of eQVzz/h, for the isotope's tabulated quadrupole moment Q (Stone, IAEA, INDC(NDS)-0833, 2021). A site's number counts its element's sites in the structure's order.", "Spin–orbit coupling is left out, which can move the gradients at and beside Ta. In our tests it moved some heavy elements' by next to nothing, and Bi's in Bi₂Se₃ by over half.", "The remaining notes are on the crystal's structure and ground state.", "The gap of a halide in r²SCAN is typically 25 to 35% too narrow, by our tests."], "caution": "Some of these results are doubtful; see the notes after them.", "structure": {"cell": {"a": 5.784, "b": 12.664, "c": 8.505, "beta": 89.95}, "sites": [["K", "4e", 0.2361, 0.2173, 0.0553], ["K", "4e", 0.2367, 0.56, 0.1798], ["Ta", "4e", 0.2742, 0.6289, 0.7199], ["F", "4e", 0.0435, 0.6075, 0.8884], ["F", "4e", 0.0443, 0.744, 0.6981], ["F", "4e", 0.1938, 0.6256, 0.4986], ["F", "4e", 0.2076, 0.0216, 0.2081], ["F", "4e", 0.4343, 0.0768, 0.8697], ["F", "4e", 0.4635, 0.7423, 0.2069], ["F", "4e", 0.4656, 0.6101, 0.9088]], "relaxed_in": "r²SCAN", "starting_structure": "a measured one from the Crystallography Open Database"}, "values": {"sites": {"K1": {"Vzz_1e21_V_per_m2": -1.03, "asymmetry": 0.84, "Vzz_axis": "at 17° to its shortest bond (to F)", "isotope": "39K", "quadrupole_coupling_size_MHz": 1.5, "highest_NQR_line_MHz": 0.837}, "K2": {"Vzz_1e21_V_per_m2": -1.22, "asymmetry": 0.49, "Vzz_axis": "at 31° to its shortest bond (to F)", "isotope": "39K", "quadrupole_coupling_size_MHz": 1.77, "highest_NQR_line_MHz": 0.921}, "Ta": {"Vzz_1e21_V_per_m2": 14.1, "asymmetry": 0.48, "isotope": "181Ta", "quadrupole_coupling_size_MHz": 1079, "highest_NQR_line_MHz": 226}, "F1": {"Vzz_1e21_V_per_m2": 8.36, "asymmetry": 0.49}, "F2": {"Vzz_1e21_V_per_m2": 8.61, "asymmetry": 0.43}, "F3": {"Vzz_1e21_V_per_m2": 7.2, "asymmetry": 0.72}, "F4": {"Vzz_1e21_V_per_m2": 7.44, "asymmetry": 0.6}, "F5": {"Vzz_1e21_V_per_m2": 8.79, "asymmetry": 0.19}, "F6": {"Vzz_1e21_V_per_m2": 7.32, "asymmetry": 0.64}, "F7": {"Vzz_1e21_V_per_m2": 7.1, "asymmetry": 0.6}}}, "ground_state": {"method": "r²SCAN", "program": "dft", "energy_above_hull_meV_per_atom": 0, "magnetic_order": "none"}, "notes_on_the_results": {"notes": ["Where the asymmetry is near 1, Vzz's sign and axis say little."]}, "run_times": {"this_property": ["r²SCAN single point with electric field gradients (40 atoms, 84 k-points): 23 s on 16 vCPUs (AMD EPYC)."]}}